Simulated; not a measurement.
{"material": "amorphous Lu₀.₈Nb₀.₂O₁.₇ on Ge", "family": "amorphous insulators on silicon, germanium and other cubic channels", "design": {"channel": "Ge", "host": "Lu", "guest": "Nb", "share": 0.2, "nitrogen": 0}, "what": "one cell of amorphous Lu₀.₈Nb₀.₂O₁.₇", "formula": "Lu29Nb7O61", "method": "Quenched from the melt with the learned potential PET-MAD, which also gave the vibrations, and relaxed with its cell in r²SCAN (our DFT code). The gap with vibrations is from one snapshot, so its difference from the gap at rest is noisy. A gap is at Γ. It passes over one filled level for every 20 anions, and up to as many empty ones that are spread over fewer than ten atoms. The optical permittivity is from r²SCAN in VASP.", "check_against_measurements": {"summary": "This method failed its check, against internal photoemission from one group on 12 channels and photoemission from seven groups on silicon. Between channels, a change in the insulator's conduction edge over the channel's valence edge was 0.68 eV off (root mean square), where 0.5 was allowed and predicting no change gives 0.70. A change of insulator was 0.69 eV off for electrons, against 0.64, and 0.87 for holes, against 0.92. Without silica, both were about twice as far off as predicting no change. Against internal photoemission, the conduction edges of insulators other than silica lay 0.5 eV too low on silicon, on average, and 0.5 eV too high on germanium. Barriers for holes were 0.7 eV too high on average, and Al₂O₃'s and HfO₂'s on silicon 0.9 to 2.3 eV too high. Nine of the alloy channels weren't compared, SiGe among them. The channel's gap, which the barrier for electrons subtracts, is unchecked, as are the density, the permittivity and the bonds.", "properties": {}}, "caveats": ["By our own rule, a cell is partly crystallised if its cations' strongest Bragg peak is over half a perfect crystal's. Glassy ones have 0.15 to 0.4 of it, and some lie between.", "The hybrid's gaps of these glasses can miss those of real films by about 2 eV either way. Silica's is 9.9 eV against a measured 8.9 (Afanas'ev and Stesmans, 2000)."], "quench_ps": 14.4, "partly_crystallised": false, "density_g_cm3": 8.555, "optical_permittivity_zz": 4.021, "gap_ev": {"r2scan": 3.551, "hse06": 4.769, "dielectric_dependent_pbe0": 5.527, "dielectric_dependent_pbe0_with_vibrations": 5.101}, "cations": {"Lu": {"anions_around": 6.69, "median_bond_angstrom": 2.255}, "Nb": {"anions_around": 5.714, "median_bond_angstrom": 1.98}}, "largest_force_left_ev_angstrom": 0.053, "structure_from_learned_potential": {"lattice_angstrom": [[10.949, 0.0, 0.0], [0.0, 10.949, 0.0], [0.0, 0.0, 10.949]], "sites_fractional": [["Lu", 0.2364, 0.1254, 0.5393], ["O", 0.2618, 0.8643, 0.7626], ["Lu", 0.5297, 0.9751, 0.3615], ["O", 0.2764, 0.7772, 0.1487], ["O", 0.7883, 0.8743, 0.0274], ["O", 0.1053, 0.4481, 0.0525], ["Lu", 0.4486, 0.634, 0.1397], ["Lu", 0.5359, 0.6555, 0.436], ["Lu", 0.4837, 0.2434, 0.0918], ["Lu", 0.122, 0.6166, 0.178], ["Lu", 0.7402, 0.4674, 0.6007], ["Lu", 0.075, 0.9092, 0.7027], ["Lu", 0.0309, 0.2248, 0.7378], ["O", 0.3659, 0.9808, 0.2591], ["O", 0.6022, 0.1649, 0.4237], ["O", 0.8814, 0.3577, 0.7084], ["Nb", 0.5024, 0.327, 0.7916], ["O", 0.4364, 0.2736, 0.288], ["Lu", 0.7343, 0.8225, 0.2076], ["O", 0.394, 0.0108, 0.5199], ["O", 0.0149, 0.9156, 0.8888], ["O", 0.5496, 0.7127, 0.686], ["O", 0.9367, 0.1532, 0.3868], ["O", 0.7405, 0.1036, 0.9118], ["Nb", 0.9795, 0.3298, 0.0739], ["O", 0.648, 0.3051, 0.1977], ["Lu", 0.4055, 0.8388, 0.6351], ["Nb", 0.567, 0.3545, 0.3761], ["O", 0.95, 0.0647, 0.6778], ["Lu", 0.8984, 0.9964, 0.5064], ["O", 0.8413, 0.4148, 0.005], ["O", 0.8182, 0.6034, 0.7877], ["O", 0.3178, 0.4185, 0.4557], ["O", 0.9259, 0.5254, 0.5305], ["O", 0.3512, 0.3915, 0.087], ["Lu", 0.9009, 0.0348, 0.9839], ["O", 0.0299, 0.7061, 0.0373], ["O", 0.4901, 0.8131, 0.0172], ["O", 0.3602, 0.258, 0.9011], ["O", 0.1214, 0.962, 0.5027], ["Lu", 0.7615, 0.1728, 0.28], ["O", 0.6216, 0.4592, 0.766], ["O", 0.3018, 0.5638, 0.2516], ["O", 0.6372, 0.2427, 0.7124], ["Lu", 0.9697, 0.3626, 0.4307], ["O", 0.6628, 0.0125, 0.2264], ["O", 0.7196, 0.6592, 0.5168], ["Lu", 0.2197, 0.5877, 0.4397], ["O", 0.0949, 0.4667, 0.3269], ["O", 0.9141, 0.1375, 0.149], ["Nb", 0.0636, 0.1209, 0.2575], ["O", 0.8407, 0.8745, 0.3598], ["O", 0.5725, 0.8457, 0.5049], ["O", 0.1093, 0.2932, 0.5713], ["O", 0.4033, 0.2364, 0.6624], ["O", 0.5869, 0.3084, 0.9422], ["O", 0.0547, 0.7123, 0.7852], ["Lu", 0.6211, 0.9553, 0.9228], ["O", 0.2847, 0.6005, 0.9722], ["O", 0.1732, 0.5611, 0.6203], ["O", 0.0937, 0.7185, 0.3505], ["O", 0.9618, 0.2234, 0.9287], ["Lu", 0.8982, 0.7509, 0.9019], ["O", 0.5542, 0.4548, 0.5161], ["Lu", 0.7709, 0.2918, 0.8606], ["Lu", 0.6314, 0.6304, 0.8482], ["Nb", 0.3747, 0.9157, 0.0981], ["O", 0.615, 0.5861, 0.0391], ["Lu", 0.9014, 0.6947, 0.4176], ["Nb", 0.7092, 0.8108, 0.6253], ["O", 0.2508, 0.9586, 0.9908], ["Lu", 0.2198, 0.8687, 0.3572], ["O", 0.4963, 0.9879, 0.7638], ["Lu", 0.0042, 0.5376, 0.7149], ["O", 0.8177, 0.6414, 0.2487], ["Lu", 0.2616, 0.3627, 0.2727], ["O", 0.7164, 0.8223, 0.8035], ["O", 0.7216, 0.9842, 0.5971], ["Lu", 0.7339, 0.4878, 0.1624], ["O", 0.1297, 0.2326, 0.1396], ["O", 0.3819, 0.4642, 0.7958], ["O", 0.1856, 0.099, 0.727], ["O", 0.1856, 0.1882, 0.3597], ["O", 0.7498, 0.3551, 0.4213], ["O", 0.3442, 0.7412, 0.468], ["Lu", 0.5596, 0.1024, 0.6101], ["O", 0.1014, 0.965, 0.2281], ["O", 0.9035, 0.3583, 0.226], ["O", 0.143, 0.3951, 0.815], ["Lu", 0.3307, 0.0632, 0.8442], ["Lu", 0.2664, 0.3981, 0.6387], ["Lu", 0.1787, 0.774, 0.9282], ["O", 0.4675, 0.0568, 0.0229], ["O", 0.5619, 0.5117, 0.2852], ["O", 0.5447, 0.7684, 0.2669], ["O", 0.8904, 0.8127, 0.5983], ["Nb", 0.2675, 0.4332, 0.9382]]}, "structure_after_r2scan": {"lattice_angstrom": [[10.722, -0.312, -0.118], [-0.312, 10.957, -0.072], [-0.118, -0.072, 11.081]], "sites_fractional": [["Lu", 0.2497, 0.1291, 0.5444], ["O", 0.2462, 0.8664, 0.7596], ["Lu", 0.5367, 0.9481, 0.3622], ["O", 0.2581, 0.7748, 0.1316], ["O", 0.7909, 0.8754, 0.0251], ["O", 0.1204, 0.4499, 0.0509], ["Lu", 0.4415, 0.6376, 0.1358], ["Lu", 0.5138, 0.6451, 0.4461], ["Lu", 0.4803, 0.2418, 0.0962], ["Lu", 0.1047, 0.6224, 0.177], ["Lu", 0.7483, 0.4773, 0.6103], ["Lu", 0.0576, 0.9182, 0.6877], ["Lu", 0.0431, 0.2341, 0.7319], ["O", 0.366, 0.9783, 0.2595], ["O", 0.6698, 0.0923, 0.4432], ["O", 0.8932, 0.3685, 0.7091], ["Nb", 0.509, 0.3124, 0.8005], ["O", 0.4438, 0.2694, 0.3093], ["Lu", 0.7254, 0.8126, 0.1948], ["O", 0.4018, 0.0098, 0.5169], ["O", 0.9984, 0.9087, 0.8734], ["O", 0.5153, 0.6824, 0.6668], ["O", 0.9353, 0.1554, 0.3837], ["O", 0.7509, 0.0982, 0.9139], ["Nb", 0.9863, 0.3279, 0.0767], ["O", 0.6498, 0.3036, 0.1997], ["Lu", 0.3896, 0.8316, 0.6353], ["Nb", 0.5794, 0.3704, 0.374], ["O", 0.9491, 0.0818, 0.6536], ["Lu", 0.8447, 0.0069, 0.5058], ["O", 0.8525, 0.4157, 0.0002], ["O", 0.7768, 0.6341, 0.7394], ["O", 0.3448, 0.4718, 0.4499], ["O", 0.9453, 0.5368, 0.5247], ["O", 0.3733, 0.4084, 0.0953], ["Lu", 0.9124, 0.0336, 0.984], ["O", 0.0149, 0.6955, 0.026], ["O", 0.4865, 0.8189, 0.0342], ["O", 0.3567, 0.2621, 0.908], ["O", 0.1342, 0.9629, 0.5059], ["Lu", 0.7573, 0.1608, 0.2698], ["O", 0.6456, 0.4397, 0.7814], ["O", 0.2913, 0.5799, 0.2485], ["O", 0.6377, 0.2261, 0.7222], ["Lu", 0.9696, 0.3633, 0.4313], ["O", 0.6458, 0.0052, 0.2053], ["O", 0.7101, 0.6497, 0.5085], ["Lu", 0.1997, 0.6, 0.442], ["O", 0.1012, 0.4595, 0.3295], ["O", 0.92, 0.1468, 0.1459], ["Nb", 0.068, 0.1295, 0.2661], ["O", 0.822, 0.878, 0.3521], ["O", 0.5758, 0.8397, 0.5207], ["O", 0.1304, 0.3183, 0.5743], ["O", 0.4005, 0.2415, 0.6647], ["O", 0.5958, 0.29, 0.9513], ["O", 0.0351, 0.7025, 0.7823], ["Lu", 0.6159, 0.9539, 0.9298], ["O", 0.3064, 0.6065, 0.9576], ["O", 0.2096, 0.5837, 0.6307], ["O", 0.0804, 0.724, 0.3462], ["O", 0.9776, 0.2266, 0.9251], ["Lu", 0.8768, 0.7447, 0.8962], ["O", 0.5608, 0.4352, 0.5299], ["Lu", 0.7806, 0.2861, 0.8586], ["Lu", 0.5831, 0.6106, 0.839], ["Nb", 0.3643, 0.9183, 0.0998], ["O", 0.6161, 0.5935, 0.0356], ["Lu", 0.8869, 0.7049, 0.416], ["Nb", 0.7025, 0.7859, 0.6448], ["O", 0.2337, 0.9575, 0.9903], ["Lu", 0.2127, 0.8784, 0.3595], ["O", 0.4841, 0.98, 0.7688], ["Lu", 0.0354, 0.5336, 0.7035], ["O", 0.8223, 0.6418, 0.2377], ["Lu", 0.2737, 0.3809, 0.2758], ["O", 0.6717, 0.7998, 0.8227], ["O", 0.7195, 0.9613, 0.6585], ["Lu", 0.738, 0.4865, 0.1464], ["O", 0.1407, 0.2455, 0.1519], ["O", 0.4146, 0.4661, 0.8071], ["O", 0.1825, 0.1009, 0.7252], ["O", 0.1955, 0.1981, 0.3696], ["O", 0.7543, 0.3504, 0.4215], ["O", 0.3346, 0.7553, 0.4573], ["Lu", 0.5713, 0.0774, 0.6184], ["O", 0.0977, 0.9747, 0.2285], ["O", 0.9062, 0.3666, 0.2206], ["O", 0.1618, 0.406, 0.8117], ["Lu", 0.3219, 0.0534, 0.8465], ["Lu", 0.3054, 0.4216, 0.6294], ["Lu", 0.1669, 0.7724, 0.921], ["O", 0.4559, 0.0587, 0.0174], ["O", 0.5685, 0.5152, 0.2892], ["O", 0.5415, 0.7597, 0.2771], ["O", 0.8829, 0.8216, 0.5894], ["Nb", 0.2787, 0.4373, 0.9421]]}, "run_times": ["r²SCAN and HSE06 on the channel's crystal in our DFT code (8 atoms): 44 s on 16 vCPUs (Intel Xeon).", "melt, quench and vibrations of the glass with PET-MAD, 6 runs (97 atoms): 1,329 to 2,010 s each on 4 vCPUs (AMD EPYC).", "r²SCAN relaxation of the glass in our DFT code, 6 runs (97 atoms): 273 to 739 s each on 16 vCPUs (AMD EPYC, Intel Xeon).", "levels of the glass in our DFT code, once with HSE06 and twice with dielectric-dependent PBE0, 6 runs (97 atoms): 426 to 584 s each on 16 vCPUs (AMD EPYC).", "melt and quench of the insulator on the channel with PET-MAD, 10 runs (223 atoms): 805 to 1,343 s each on 16 vCPUs (AMD EPYC).", "r²SCAN relaxation of the stack in our DFT code, 10 runs (223 atoms): 290 to 1,393 s each on 16 vCPUs (AMD EPYC, Intel Xeon)."]}